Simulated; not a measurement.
{"material": "amorphous SiO₂/largely crystalline HfO₂ with an oxide layer of 75% Mo and 25% Ti", "family": "dipole layers between amorphous silica and largely crystalline hafnia", "design": {"dopant": "Mo", "codopant": "Ti", "share": 25}, "added_cations_1e14_per_cm2": {"Mo": 5.44, "Ti": 1.81}, "method": "Learned potentials made this structure. NEP89 quenched the two films, and PET-MAD relaxed them, and then, with every mass set to 25 u, melted the middle of the stack at 5000 K, held it at 3200 K for 4.5 ps, cooled it to 1400 K in 9 ps and then to 100 K, and relaxed it. r²SCAN at 500 eV (PAW, Γ point, dipole correction) then relaxed it for up to 12 steps, towards 0.12 eV/Å. Atoms tagged 0 stayed where the potentials put them, and those tagged 2 moved as one body. The undoped stacks' and crystalline oxides' values were calculated beforehand in the DFT code, with the same PAW files. A threshold shift is the vacuum step of a blank, which is the same stack with a layer of HfO₂, less this stack's.", "check_against_measurements": "This method missed its check: for six elements, differences between mean shifts were 0.32 V off, where 0.25 was allowed and predicting no change gives 0.44. That supports a large change's direction, and not its size. The other quantities are unchecked. No measured shift was compared for Mo. Measured with Ti alone, in other stacks: about +0.25 V for 1 nm of its oxide (Maeng et al., Applied Physics Letters 96, 082905, 2010).", "limits": "There is no silicon channel, gate metal or fixed charge, and the layer was put at the interface by hand. The potentials have no explicit long-range electrostatics. PET-MAD's energies favour large dipoles more than r²SCAN's do, so it probably exaggerates differences between layers. The slab's free faces can set its gap. The melt's height is fixed by an assumed volume for each oxide, which the added thickness mostly repeats.", "note": "This is one small glass. Its step scatters from glass to glass by 0.6 to 1.2 V, depending on the layer, so only the mean of many is a prediction. A state's shares are as the DFT code divides it among the atoms, and another division would give other shares.", "zero_of_the_shifts": "The blank only adds HfO₂ to HfO₂, which should shift nothing, yet its vacuum step lies 0.26 ± 0.05 V from that of the stack with no layer, for an unknown cause. So the zero of these shifts is unsure by about that much, and those from the blank were mostly more negative than the measured ones.", "threshold_shift_of_all_cells_V": {"mean": -0.298, "standard_error": 0.073, "cells": 119, "mean_from_the_stack_with_no_layer": -0.015}, "r2SCAN": {"vacuum_step_hafnia_less_silica_eV": -0.32, "slab_gap_eV": 1.828, "highest_filled_state_shares": {"O": 0.96, "Si": 0.0, "Hf": 0.04, "Mo": 0.0, "Ti": 0.0}, "lowest_empty_state_shares": {"O": 0.34, "Si": 0.01, "Hf": 0.0, "Mo": 0.58, "Ti": 0.07}, "threshold_shift_V": -1.324, "largest_force_left_eV_per_angstrom": 1.571, "dopants": {"Mo": {"effective_coordination_number": 4.34, "oxygen_bond_angstrom": 1.82, "share_of_its_oxygens_on_Si": 0.11, "share_of_its_oxygens_on_Hf": 0.59}, "Ti": {"effective_coordination_number": 4.55, "oxygen_bond_angstrom": 1.889, "share_of_its_oxygens_on_Si": 0.22, "share_of_its_oxygens_on_Hf": 0.67}}, "Si_O_Si_bridges": 45, "oxygens_on_one_Si": 6, "O_O_bonds": 0}, "structure_from_the_learned_potentials": {"cell_angstrom": [10.5, 10.5, 31.0], "elements": "O O O O O O Si Si Si O O O Si O Si Si Si Si O O O O O Si O O O Si O O Si O O O Si O O O Si O O Si O O O O O Si Si O Si O O O O O Si O O Si O Si O Si Si Si O O Si O O O O Hf Hf O Hf Hf O O Hf O O O Hf O O O O O O O Hf O Hf O O O O O Hf Hf O O O Hf Hf Hf O Hf O Hf O O O Hf O Hf O O O O O Hf O O O O O Hf O O Hf O Hf O O O Hf O O Hf Hf O O O O O O O O O Mo Mo Mo O Mo O Mo O O Ti Ti O O O O O O Mo O O O O", "tags": "110011000000110100011000011101011011011011000001000010111000010101010111122221121222212121222121212221222112111121121212212111122212111111112212111111111111111111111111111111", "positions_angstrom": [[8.979, 4.097, 11.952], [3.087, 5.445, 10.79], [2.245, 6.961, 6.278], [9.739, 0.756, 5.491], [0.833, 1.139, 11.422], [7.28, 10.101, 10.241], [4.377, 3.445, 7.059], [8.325, 4.834, 6.839], [2.793, 5.748, 7.206], [3.972, 4.904, 6.427], [1.731, 2.239, 9.129], [9.006, 8.667, 5.819], [5.021, 0.072, 12.472], [5.518, 6.831, 12.775], [6.05, 4.673, 9.067], [7.762, 0.213, 11.673], [5.438, 9.182, 6.895], [8.047, 7.608, 6.616], [8.058, 1.578, 7.262], [1.876, 3.863, 18.595], [4.101, 7.851, 10.763], [2.16, 9.079, 8.028], [0.265, 2.458, 7.068], [9.608, 6.411, 8.85], [4.755, 3.789, 8.619], [7.102, 3.87, 10.052], [2.908, 6.953, 12.878], [0.322, 10.068, 11.654], [3.973, 8.956, 6.22], [7.674, 1.831, 11.635], [6.451, 1.424, 7.14], [9.536, 2.497, 9.937], [0.752, 5.865, 12.396], [10.213, 9.863, 7.698], [10.246, 4.957, 11.449], [0.882, 3.868, 10.983], [1.187, 9.284, 5.621], [5.563, 5.992, 9.811], [4.197, 1.532, 14.936], [9.506, 5.06, 7.952], [9.6, 5.998, 10.397], [2.373, 5.486, 12.217], [5.422, 9.258, 8.538], [1.712, 4.614, 7.678], [3.032, 2.526, 6.945], [6.487, 8.022, 6.489], [5.645, 2.652, 6.427], [4.023, 6.465, 9.937], [9.346, 2.083, 6.402], [3.34, 6.514, 8.519], [2.411, 8.58, 6.492], [6.914, 4.845, 7.686], [6.61, 10.33, 12.762], [8.411, 7.38, 8.225], [0.537, 9.414, 10.18], [9.227, 10.166, 12.017], [0.634, 2.357, 10.359], [0.404, 7.352, 8.622], [8.251, 6.157, 5.902], [1.647, 2.975, 7.7], [6.047, 0.08, 6.336], [4.267, 7.758, 12.369], [5.942, 1.275, 8.672], [8.273, 3.086, 10.846], [10.173, 9.781, 6.077], [5.826, 10.437, 9.584], [8.738, 3.546, 5.918], [4.828, 0.221, 10.854], [0.667, 8.96, 8.642], [2.875, 4.281, 13.121], [0.999, 9.152, 12.811], [4.354, 1.266, 13.33], [2.227, 2.185, 21.711], [2.034, 4.551, 23.977], [9.031, 4.545, 23.983], [0.282, 0.409, 23.685], [0.287, 7.134, 25.078], [5.555, 3.793, 19.922], [5.549, 2.153, 21.61], [7.285, 5.66, 23.698], [0.154, 6.596, 21.336], [7.285, 0.411, 23.692], [5.536, 5.99, 25.509], [0.266, 3.131, 23.494], [3.783, 1.881, 25.078], [8.946, 4.99, 21.928], [2.032, 0.741, 25.495], [9.3, 9.85, 18.303], [5.53, 3.179, 25.462], [10.336, 5.544, 19.785], [2.042, 8.434, 25.441], [3.801, 8.383, 23.489], [0.278, 1.882, 25.077], [8.062, 1.153, 17.099], [3.792, 7.136, 25.077], [6.649, 4.286, 13.665], [9.037, 8.432, 25.455], [5.591, 4.893, 21.796], [2.038, 5.994, 25.501], [2.025, 3.181, 25.444], [5.537, 9.796, 23.973], [0.398, 1.357, 21.605], [9.033, 0.736, 25.503], [3.786, 0.411, 23.683], [5.542, 8.432, 25.453], [7.208, 6.305, 21.562], [6.485, 6.49, 18.095], [5.536, 4.545, 23.985], [5.761, 1.72, 15.462], [2.132, 9.057, 20.17], [1.988, 4.984, 21.833], [7.333, 1.286, 21.463], [5.528, 0.736, 25.5], [8.8, 7.499, 21.399], [8.484, 7.125, 17.479], [7.281, 1.882, 25.085], [5.494, 10.081, 21.942], [9.032, 9.795, 23.976], [7.337, 2.878, 20.068], [9.04, 5.989, 25.507], [3.791, 3.132, 23.496], [5.455, 4.893, 18.232], [3.789, 5.658, 23.693], [3.755, 6.456, 21.527], [9.096, 10.221, 21.739], [2.578, 9.236, 17.97], [5.695, 2.242, 18.238], [9.024, 3.179, 25.46], [7.279, 3.129, 23.5], [2.035, 9.8, 23.969], [4.271, 9.219, 12.994], [0.283, 5.657, 23.692], [3.901, 1.102, 21.508], [4.788, 7.7, 17.204], [8.704, 9.062, 20.081], [9.097, 2.23, 21.561], [0.601, 0.95, 16.747], [0.222, 8.366, 20.05], [1.332, 7.681, 14.226], [0.506, 3.197, 20.598], [0.281, 8.382, 23.492], [7.289, 7.136, 25.084], [9.138, 3.911, 20.159], [7.291, 8.38, 23.494], [6.85, 6.183, 16.03], [5.561, 7.478, 21.663], [6.829, 8.004, 19.519], [7.552, 9.018, 15.674], [4.6, 5.547, 14.987], [2.759, 8.336, 15.408], [3.676, 5.116, 20.069], [1.713, 5.796, 15.04], [6.334, 1.126, 17.111], [8.398, 7.566, 15.74], [10.129, 0.967, 18.122], [10.139, 7.854, 15.225], [3.769, 9.079, 16.736], [3.678, 0.207, 15.715], [6.282, 5.821, 14.202], [2.021, 7.471, 21.496], [3.896, 7.902, 19.976], [5.41, 9.035, 20.402], [3.037, 4.6, 14.916], [7.931, 6.741, 14.024], [3.959, 10.324, 19.981], [9.62, 2.639, 18.504], [1.995, 10.184, 21.843], [7.384, 5.428, 19.755], [0.713, 0.616, 19.647], [2.308, 3.735, 20.219], [7.082, 10.424, 20.008], [3.791, 2.62, 19.94], [3.317, 2.812, 15.336], [5.492, 10.061, 17.405]]}, "structure_after_r2SCAN": {"cell_angstrom": [10.5, 10.5, 31.0], "elements": "O O O O O O Si Si Si O O O Si O Si Si Si Si O O O O O Si O O O Si O O Si O O O Si O O O Si O O Si O O O O O Si Si O Si O O O O O Si O O Si O Si O Si Si Si O O Si O O O O Hf Hf O Hf Hf O O Hf O O O Hf O O O O O O O Hf O Hf O O O O O Hf Hf O O O Hf Hf Hf O Hf O Hf O O O Hf O Hf O O O O O Hf O O O O O Hf O O Hf O Hf O O O Hf O O Hf Hf O O O O O O O O O Mo Mo Mo O Mo O Mo O O Ti Ti O O O O O O Mo O O O O", "tags": "110011000000110100011000011101011011011011000001000010111000010101010111122221121222212121222121212221222112111121121212212111122212111111112212111111111111111111111111111111", "positions_angstrom": [[8.979, 4.088, 11.938], [3.026, 5.576, 10.841], [2.245, 6.961, 6.278], [9.739, 0.756, 5.491], [0.817, 1.155, 11.412], [7.256, 10.079, 10.24], [4.377, 3.445, 7.059], [8.325, 4.834, 6.839], [2.793, 5.748, 7.206], [3.972, 4.904, 6.427], [1.731, 2.239, 9.129], [9.006, 8.667, 5.819], [5.032, 0.215, 12.493], [5.421, 7.038, 12.768], [6.05, 4.673, 9.067], [7.743, 0.209, 11.664], [5.438, 9.182, 6.895], [8.047, 7.608, 6.616], [8.058, 1.578, 7.262], [1.496, 4.821, 18.552], [4.072, 7.941, 10.718], [2.16, 9.079, 8.028], [0.265, 2.458, 7.068], [9.608, 6.411, 8.85], [4.755, 3.789, 8.619], [7.102, 3.875, 10.044], [2.812, 7.167, 12.879], [0.302, 10.096, 11.645], [3.973, 8.956, 6.22], [7.652, 1.828, 11.597], [6.451, 1.424, 7.14], [9.529, 2.499, 9.912], [0.716, 5.859, 12.412], [10.213, 9.863, 7.698], [10.254, 4.947, 11.446], [0.879, 3.86, 10.969], [1.187, 9.284, 5.621], [5.531, 5.98, 9.829], [4.286, 1.751, 14.971], [9.506, 5.06, 7.952], [9.603, 5.989, 10.389], [2.353, 5.656, 12.293], [5.422, 9.258, 8.538], [1.712, 4.614, 7.678], [3.032, 2.526, 6.945], [6.487, 8.022, 6.489], [5.645, 2.652, 6.427], [4.005, 6.512, 9.952], [9.346, 2.083, 6.402], [3.34, 6.514, 8.519], [2.411, 8.58, 6.492], [6.914, 4.845, 7.686], [6.596, 10.343, 12.76], [8.411, 7.38, 8.225], [0.539, 9.422, 10.176], [9.208, 10.172, 11.983], [0.625, 2.364, 10.349], [0.404, 7.352, 8.622], [8.251, 6.157, 5.902], [1.647, 2.975, 7.7], [6.047, 0.08, 6.336], [4.16, 7.952, 12.334], [5.942, 1.275, 8.672], [8.274, 3.086, 10.833], [10.173, 9.781, 6.077], [5.813, 10.447, 9.591], [8.738, 3.546, 5.918], [4.843, 0.322, 10.861], [0.667, 8.96, 8.642], [2.973, 4.513, 13.196], [0.968, 9.24, 12.83], [4.515, 1.473, 13.366], [1.857, 3.214, 21.662], [1.646, 5.611, 23.893], [8.644, 5.605, 23.899], [-0.105, 1.47, 23.601], [-0.1, 8.195, 24.994], [5.16, 4.717, 19.942], [5.188, 3.121, 21.542], [6.898, 6.72, 23.614], [-0.219, 7.539, 21.284], [6.898, 1.471, 23.608], [5.149, 7.051, 25.425], [-0.121, 4.192, 23.41], [3.396, 2.942, 24.994], [8.582, 5.991, 21.858], [1.645, 1.802, 25.411], [9.036, 10.774, 18.246], [5.143, 4.239, 25.378], [9.96, 6.521, 19.714], [1.655, 9.495, 25.357], [3.414, 9.444, 23.406], [-0.109, 2.943, 24.993], [7.76, 2.138, 17.327], [3.405, 8.197, 24.994], [6.772, 4.733, 13.873], [8.65, 9.492, 25.371], [5.21, 5.907, 21.72], [1.651, 7.055, 25.417], [1.638, 4.242, 25.36], [5.15, 10.857, 23.89], [0.027, 2.378, 21.528], [8.646, 1.797, 25.419], [3.399, 1.471, 23.599], [5.155, 9.493, 25.369], [6.84, 7.345, 21.494], [6.21, 7.267, 18.077], [5.149, 5.606, 23.902], [5.709, 1.749, 15.744], [1.709, 10.035, 20.13], [1.598, 6.001, 21.746], [6.958, 2.222, 21.283], [5.141, 1.796, 25.417], [8.453, 8.491, 21.394], [8.222, 7.938, 17.551], [6.894, 2.943, 25.001], [5.228, 11.08, 21.78], [8.646, 10.856, 23.892], [6.954, 3.785, 19.918], [8.653, 7.049, 25.423], [3.404, 4.192, 23.413], [5.221, 5.647, 18.183], [3.402, 6.719, 23.609], [3.359, 7.42, 21.454], [8.571, 11.202, 21.572], [2.145, 9.974, 17.959], [5.196, 2.982, 18.216], [8.637, 4.24, 25.377], [6.892, 4.19, 23.416], [1.648, 10.861, 23.886], [4.162, 9.415, 12.962], [-0.104, 6.718, 23.608], [3.502, 2.089, 21.432], [4.469, 8.215, 17.351], [8.371, 9.966, 19.974], [8.69, 3.209, 21.503], [0.208, 1.957, 16.652], [-0.174, 9.305, 19.996], [1.264, 7.878, 14.358], [0.121, 4.214, 20.589], [-0.106, 9.442, 23.408], [6.902, 8.197, 25.0], [8.748, 4.888, 20.096], [6.904, 9.441, 23.411], [6.692, 6.89, 16.074], [5.148, 8.476, 21.62], [6.507, 8.88, 19.554], [7.659, 9.719, 15.569], [4.6, 5.892, 15.077], [2.512, 8.663, 15.58], [3.312, 6.074, 19.991], [1.7, 5.995, 15.041], [6.081, 1.638, 17.622], [8.284, 8.172, 15.771], [9.773, 1.953, 18.052], [10.057, 8.13, 15.316], [3.458, 9.605, 16.883], [3.541, 0.453, 15.591], [6.253, 6.258, 14.265], [1.64, 8.475, 21.459], [3.498, 8.854, 19.92], [4.987, 9.943, 20.296], [3.094, 4.859, 14.988], [7.801, 7.284, 14.068], [3.509, 11.272, 19.96], [9.361, 3.647, 18.48], [1.592, 11.216, 21.784], [7.063, 6.346, 19.757], [0.348, 1.592, 19.62], [1.915, 4.712, 20.173], [6.675, 11.474, 19.592], [3.405, 3.575, 19.888], [3.457, 3.078, 15.343], [4.971, 10.606, 17.764]]}, "run_times": ["melt and quench of 2 cells with the learned potential PET-MAD, 64 runs (174 atoms): 2,381 to 6,620 s each on 4 vCPUs (AMD EPYC, Intel Xeon).", "r²SCAN relaxation, 127 runs (174 atoms): 99 to 1,526 s each on 16 vCPUs (AMD EPYC, Intel Xeon).", "HSE06 single point, 4 runs (174 atoms): 614 to 946 s each on 16 vCPUs (AMD EPYC, Intel Xeon)."]}